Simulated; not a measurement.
{"material": "amorphous Si₆₁Al₃₉ oxide", "family": "silicate glasses and oxynitrides", "design": {"base": "Al", "second": "Si", "second_percent": 61, "third": null, "third_percent": 0, "fourth": null, "fourth_percent": 0, "nitrogen": 0}, "nominal_atomic_percent": {"Al": 13.9, "O": 64.35, "Si": 21.75}, "method": "One cell of this glass, which learned potentials quenched from the melt and DFT then relaxed. One cell's values scatter about the glass's. Springs kept the hot anions from pairing. So fast a quench leaves more disorder than a real glass has, and the composition may really crystallise or unmix. VASP then calculated the cells in r²SCAN+rVV10 at one k-point, without spin. A learned potential proposes how the ions follow a strain or a field, and directions in which it slides are pinned. That can leave one cell's modulus a fifth too high. The moduli are Voigt's averages, an upper bound. Neighbours are counted within 1.32 times the cation's usual distance to its three nearest anions, and their means are over the cations. The mean bond length averages each kind of bond's median. The formation energy is from the elements' crystals and molecules, with no correction. The electrons' responses are plain r²SCAN's. The spectrum is of independent electrons on a finer mesh, with the empty bands raised by HSE06's shift. Tauc's line is fitted where α is 30,000 to 200,000 per cm, and no gap is given where it ends well below the cells' lowest transitions. The index is at 633 nm, from ε∞ in a finite field, with that spectrum's dispersion.", "check_against_measurements": {"summary": "Against measurements on dense films and bulk glasses of oxides and oxynitrides, this method's mean error, and its root-mean-square error in a change, were: density 1% low and 5% (45 cases); Young's modulus 18% low and 21% (29 cases); index 1% high and 3% (34 cases); dielectric constant κ 3% low and 37% (76 cases); Tauc gap 13% low and 23% (31 cases, and 1 with no value). Over amorphous materials of all sorts, they were 1% high and 2% for 50 bond lengths, and 1% high and 13% for 53 coordination numbers. No formation energy or thermal conductivity was compared.", "properties": {"density": {"bar": "met", "least_change_taken_as_resolved": "12%"}, "Young's modulus": {"bar": "missed, with an error in a change of 21% (23% among films), against a bar of 11% and 64% for predicting no change", "least_change_taken_as_resolved": "26%"}, "refractive index": {"bar": "missed, with an error in a change of 4.1% among films, against a bar of 3.5% and 19% for predicting no change", "least_change_taken_as_resolved": "7%"}, "dielectric constant κ": {"bar": "missed, with an error in a change of 37% (45% among films), against a bar of 15% and 90% for predicting no change", "least_change_taken_as_resolved": "57%"}, "Tauc gap": {"bar": "missed, with an error in a change of 23%, against a bar of 9% and 39% for predicting no change", "least_change_taken_as_resolved": "26%"}, "mean bond length": {"bar": "missed, with an error in a change of 2.7% among films, against a bar of 2% and 22% for predicting no change", "least_change_taken_as_resolved": "4%"}, "mean coordination number": {"bar": "missed, with an error in a change of 13% (15% among films), against a bar of 10% and 69% for predicting no change", "least_change_taken_as_resolved": "17%"}}}, "atoms_in_the_cell": {"Al": 14, "O": 65, "Si": 22}, "density_g_per_cm3": 2.356, "youngs_modulus_gpa": 77.529, "mean_coordination": 4.0, "mean_bond_length_angstrom": 1.676, "formation_energy_ev_per_atom": -3.013, "bulk_modulus_gpa": 54.767, "shear_modulus_gpa": 30.667, "failures": [], "structure_from_the_learned_potential": {"cubic_cell_side_angstrom": 11.31, "positions_angstrom": {"Al": [[3.282, 10.116, 0.619], [4.195, 1.021, 7.846], [3.734, 3.754, 6.45], [9.128, 5.381, 10.611], [10.278, 3.071, 1.375], [2.14, 6.659, 6.925], [8.955, 1.164, 0.287], [3.719, 0.901, 2.305], [0.165, 2.262, 9.763], [7.87, 3.926, 1.557], [4.923, 4.372, 0.414], [2.104, 0.909, 6.237], [9.066, 4.102, 6.445], [5.338, 5.816, 6.37]], "O": [[9.132, 0.327, 6.435], [3.023, 11.062, 7.251], [7.772, 1.603, 10.425], [2.637, 6.561, 1.149], [3.602, 0.592, 0.558], [6.06, 7.238, 6.891], [7.626, 4.799, 2.99], [7.297, 10.664, 2.38], [9.173, 8.634, 9.696], [1.412, 3.274, 4.821], [10.363, 6.278, 9.572], [6.911, 11.213, 4.951], [10.162, 7.435, 4.376], [1.324, 5.791, 8.158], [0.489, 8.55, 8.879], [0.122, 3.992, 9.671], [6.681, 3.828, 0.213], [0.793, 6.479, 2.969], [3.56, 5.532, 6.545], [0.191, 8.018, 11.165], [9.464, 4.611, 0.885], [5.633, 5.577, 4.533], [6.154, 3.166, 9.03], [3.104, 10.482, 2.465], [4.747, 6.004, 11.12], [3.961, 3.491, 4.621], [10.185, 2.71, 5.657], [7.351, 9.067, 0.276], [2.71, 7.51, 10.088], [11.015, 2.907, 2.927], [4.203, 8.636, 0.585], [10.549, 1.992, 11.299], [5.049, 4.326, 2.192], [7.605, 7.301, 4.012], [3.892, 3.128, 11.149], [0.435, 0.68, 6.119], [2.842, 8.215, 7.231], [10.667, 4.93, 4.579], [7.943, 6.628, 10.787], [5.047, 9.622, 7.295], [8.899, 9.599, 4.742], [2.818, 1.082, 4.663], [3.254, 9.759, 5.152], [1.994, 9.952, 10.805], [8.527, 4.07, 9.681], [9.242, 10.847, 0.694], [3.023, 2.289, 7.078], [7.574, 9.532, 6.96], [5.648, 1.491, 7.053], [7.979, 5.186, 5.6], [9.036, 8.691, 2.289], [3.132, 5.553, 3.541], [4.248, 1.052, 9.51], [5.483, 4.064, 6.789], [2.788, 2.384, 2.491], [10.258, 4.871, 7.384], [7.935, 2.936, 7.051], [3.004, 8.053, 3.272], [8.632, 2.334, 1.648], [5.285, 9.571, 3.604], [5.266, 0.863, 3.059], [1.785, 1.755, 10.145], [6.621, 8.402, 9.149], [10.657, 1.708, 8.26], [1.128, 6.709, 5.54]], "Si": [[7.369, 5.724, 4.237], [2.647, 2.544, 4.052], [0.064, 6.408, 4.423], [8.255, 9.813, 1.397], [8.122, 10.533, 5.803], [2.356, 6.701, 2.701], [6.417, 2.831, 7.461], [7.717, 8.143, 10.32], [1.481, 8.559, 10.234], [3.692, 7.183, 0.05], [6.199, 10.945, 3.511], [10.402, 1.289, 6.738], [4.497, 4.75, 3.588], [3.526, 9.543, 6.737], [10.593, 7.926, 9.806], [7.335, 3.105, 10.12], [8.917, 8.271, 3.84], [11.134, 3.396, 4.431], [3.314, 1.728, 10.62], [3.678, 9.447, 3.632], [6.348, 8.674, 7.578], [11.259, 5.141, 8.591]]}}, "structure_relaxed_by_dft": {"cubic_cell_side_angstrom": 11.278, "positions_angstrom": {"Al": [[3.279, 10.092, 0.612], [4.182, 0.998, 7.816], [3.718, 3.741, 6.442], [9.096, 5.367, 10.588], [10.262, 3.065, 1.368], [2.141, 6.63, 6.906], [8.943, 1.148, 0.292], [3.695, 0.906, 2.295], [0.169, 2.258, 9.738], [7.85, 3.906, 1.57], [4.928, 4.358, 0.406], [2.085, 0.904, 6.217], [9.04, 4.099, 6.432], [5.328, 5.793, 6.362]], "O": [[9.09, 0.337, 6.426], [2.992, 11.025, 7.231], [7.763, 1.58, 10.396], [2.646, 6.516, 1.133], [3.59, 0.594, 0.554], [6.039, 7.231, 6.849], [7.628, 4.775, 3.006], [7.29, 10.653, 2.376], [9.134, 8.621, 9.683], [1.41, 3.283, 4.822], [10.324, 6.267, 9.547], [6.879, 11.205, 4.942], [10.135, 7.431, 4.378], [1.33, 5.772, 8.147], [0.475, 8.541, 8.841], [0.121, 3.99, 9.676], [6.673, 3.803, 0.218], [0.783, 6.454, 2.948], [3.549, 5.515, 6.527], [0.197, 8.003, 11.132], [9.438, 4.597, 0.887], [5.616, 5.558, 4.524], [6.137, 3.141, 9.005], [3.096, 10.452, 2.451], [4.756, 5.982, 11.062], [3.958, 3.472, 4.613], [10.152, 2.711, 5.647], [7.306, 9.052, 0.283], [2.703, 7.48, 10.041], [10.992, 2.895, 2.92], [4.194, 8.612, 0.571], [10.53, 1.979, 11.27], [5.047, 4.316, 2.18], [7.57, 7.292, 4.0], [3.898, 3.12, 11.097], [0.419, 0.68, 6.085], [2.821, 8.19, 7.224], [10.618, 4.923, 4.568], [7.91, 6.608, 10.768], [5.022, 9.611, 7.291], [8.859, 9.59, 4.717], [2.801, 1.075, 4.644], [3.246, 9.719, 5.137], [2.003, 9.934, 10.75], [8.505, 4.059, 9.648], [9.24, 10.799, 0.685], [3.008, 2.273, 7.064], [7.55, 9.511, 6.947], [5.632, 1.469, 7.022], [7.945, 5.196, 5.616], [9.013, 8.656, 2.273], [3.115, 5.517, 3.533], [4.25, 1.01, 9.481], [5.465, 4.048, 6.777], [2.773, 2.393, 2.476], [10.235, 4.854, 7.374], [7.92, 2.921, 7.026], [3.003, 8.018, 3.248], [8.621, 2.32, 1.647], [5.278, 9.545, 3.587], [5.243, 0.874, 3.041], [1.791, 1.752, 10.1], [6.578, 8.374, 9.131], [10.632, 1.713, 8.241], [1.132, 6.683, 5.522]], "Si": [[7.347, 5.715, 4.238], [2.635, 2.543, 4.04], [0.061, 6.397, 4.408], [8.234, 9.786, 1.393], [8.086, 10.514, 5.789], [2.35, 6.667, 2.683], [6.4, 2.811, 7.433], [7.676, 8.121, 10.298], [1.481, 8.54, 10.186], [3.692, 7.155, 0.034], [6.181, 10.929, 3.499], [10.361, 1.293, 6.72], [4.488, 4.727, 3.578], [3.505, 9.514, 6.724], [10.555, 7.913, 9.779], [7.321, 3.083, 10.091], [8.889, 8.255, 3.829], [11.099, 3.393, 4.424], [3.32, 1.714, 10.579], [3.669, 9.414, 3.615], [6.323, 8.656, 7.559], [11.23, 5.131, 8.584]]}}, "run_times": ["melt and quench on the learned potential PET-MAD-S 1.6, 6 runs (101 atoms): 3,307 to 7,865 s each on 4 vCPUs (AMD EPYC, Intel Xeon).", "r²SCAN+rVV10 relaxation in VASP, 6 runs (101 atoms): 282 to 441 s each on 16 vCPUs (AMD EPYC).", "r²SCAN response to a field in VASP, 4 runs (101 atoms): 672 to 933 s each on 16 vCPUs (AMD EPYC, Intel Xeon).", "r²SCAN response to a field in VASP (again, by damped steps, as the Born charges had missed their sum rule), 3 runs (101 atoms): 926 to 2,044 s each on 16 vCPUs (AMD EPYC, Intel Xeon).", "r²SCAN+rVV10 force constants in VASP, 4 runs (101 atoms): 459 to 952 s each on 16 vCPUs (AMD EPYC).", "r²SCAN+rVV10 elastic constants in VASP, 6 runs (101 atoms): 678 to 1,161 s each on 16 vCPUs (AMD EPYC, Intel Xeon).", "HSE06 levels in VASP, 4 runs (101 atoms): 104 to 144 s each on 16 vCPUs (AMD EPYC, Intel Xeon).", "r²SCAN optical spectrum in VASP, 4 runs (101 atoms): 333 to 418 s each on 16 vCPUs (AMD EPYC, Intel Xeon)."]}